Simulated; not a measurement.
{"material": "amorphous Hf₅₉Sr₂₄Si₁₀Zr₇ oxide", "family": "amorphous high-κ oxides", "design": {"base": "Hf", "second": "Si", "second_percent": 10, "third": "Sr", "third_percent": 24, "fourth": "Zr", "fourth_percent": 7, "nitrogen": 0}, "nominal_atomic_percent": {"Hf": 21.38, "O": 63.77, "Si": 3.62, "Sr": 8.7, "Zr": 2.54}, "method": "One cell of this glass, which learned potentials quenched from the melt and DFT then relaxed. One cell's values scatter about the glass's. Springs kept the hot anions from pairing. So fast a quench leaves more disorder than a real glass has, and the composition may really crystallise or unmix. VASP then calculated the cells in r²SCAN+rVV10 at one k-point, without spin. A cell counts as relaxed if no force is over 0.15 eV/Å. A learned potential proposes how the ions follow a strain or a field, and directions in which it slides are pinned. That can leave one cell's modulus a fifth too high. The moduli are Voigt's averages, an upper bound. Neighbours are counted within 1.32 times the cation's usual distance to its three nearest anions, and their means are over the cations. The mean bond length averages each kind of bond's median. The formation energy is from the elements' crystals and molecules, whose runs had their own cutoff and k-meshes, with no correction. The electrons' responses are plain r²SCAN's. The spectrum is of independent electrons on a finer mesh, with the empty bands raised by HSE06's shift. Tauc's line is fitted where α is 30,000 to 200,000 per cm, and no gap is given where it ends well below the cells' lowest transitions. The index is at 633 nm, from ε∞ in a finite field, with that spectrum's dispersion.", "check_against_measurements": {"summary": "Against measurements on dense films and bulk glasses of oxides and oxynitrides, this method's mean error, and its root-mean-square error in a change, were: density 1% low and 5% (45 cases); Young's modulus 18% low and 21% (29 cases); index 1% high and 3% (34 cases); dielectric constant κ 3% low and 37% (76 cases); Tauc gap 13% low and 23% (31 cases, and 1 with no value). Over amorphous materials of all sorts, they were 1% high and 2% for 50 bond lengths, and 1% high and 13% for 53 coordination numbers. No formation energy or thermal conductivity was compared.", "properties": {"density": {"bar": "met", "least_change_taken_as_resolved": "12%"}, "Young's modulus": {"bar": "missed, with an error in a change of 21% (23% among films), against a bar of 11% and 64% for predicting no change", "least_change_taken_as_resolved": "26%"}, "refractive index": {"bar": "missed, with an error in a change of 4.1% among films, against a bar of 3.5% and 19% for predicting no change", "least_change_taken_as_resolved": "7%"}, "dielectric constant κ": {"bar": "missed, with an error in a change of 37% (45% among films), against a bar of 15% and 90% for predicting no change", "least_change_taken_as_resolved": "57%"}, "Tauc gap": {"bar": "missed, with an error in a change of 23%, against a bar of 9% and 39% for predicting no change", "least_change_taken_as_resolved": "26%"}, "mean bond length": {"bar": "missed, with an error in a change of 2.7% among films, against a bar of 2% and 22% for predicting no change", "least_change_taken_as_resolved": "4%"}, "mean coordination number": {"bar": "missed, with an error in a change of 13% (15% among films), against a bar of 10% and 69% for predicting no change", "least_change_taken_as_resolved": "17%"}}}, "atoms_in_the_cell": {"Hf": 22, "O": 65, "Si": 4, "Sr": 9, "Zr": 2}, "density_g_per_cm3": 7.12, "youngs_modulus_gpa": 97.901, "mean_coordination": 6.027, "mean_bond_length_angstrom": 2.189, "formation_energy_ev_per_atom": -3.56, "static_dielectric_constant": 14.336, "refractive_index": 1.933, "tauc_gap_ev": 5.351, "bulk_modulus_gpa": 87.748, "shear_modulus_gpa": 37.251, "electronic_dielectric_constant": 3.634, "hse06_gap_between_levels_at_gamma_ev": 4.896, "failures": [], "structure_from_the_learned_potential": {"cubic_cell_side_angstrom": 11.232, "positions_angstrom": {"Hf": [[2.077, 5.354, 0.116], [6.585, 1.816, 2.245], [2.347, 2.173, 10.813], [4.336, 7.203, 1.674], [10.659, 5.375, 8.552], [0.749, 11.053, 5.302], [9.64, 4.01, 2.72], [0.037, 8.296, 7.248], [1.249, 2.19, 2.622], [7.588, 3.732, 8.801], [2.028, 10.695, 8.448], [6.043, 7.78, 5.136], [10.291, 2.766, 11.061], [8.315, 5.719, 6.217], [8.837, 10.27, 5.634], [7.786, 0.158, 10.238], [6.949, 9.854, 2.953], [4.206, 0.954, 4.34], [3.237, 6.271, 6.739], [8.192, 7.942, 8.56], [0.228, 4.975, 5.36], [4.651, 4.979, 9.502]], "O": [[0.59, 2.168, 9.867], [0.654, 0.477, 3.476], [1.91, 0.942, 1.099], [9.48, 1.009, 10.934], [8.97, 9.604, 3.654], [7.861, 1.686, 8.897], [4.433, 1.149, 6.226], [5.661, 0.343, 9.944], [1.315, 0.776, 7.011], [0.36, 9.752, 8.792], [10.551, 2.288, 1.854], [7.313, 4.028, 6.852], [11.157, 8.475, 2.187], [2.584, 7.819, 4.928], [6.865, 1.949, 0.21], [9.177, 4.121, 0.702], [10.179, 0.602, 5.606], [7.932, 7.001, 4.623], [7.882, 0.553, 2.909], [4.783, 6.279, 5.406], [9.247, 8.979, 7.104], [0.305, 3.756, 3.722], [1.63, 3.597, 1.057], [5.528, 8.37, 3.172], [9.271, 9.673, 11.214], [9.329, 4.449, 4.902], [0.107, 6.656, 4.136], [4.739, 8.231, 11.172], [7.023, 7.322, 7.009], [1.342, 6.758, 7.546], [10.253, 6.375, 6.506], [2.804, 2.261, 3.92], [3.321, 9.461, 9.397], [5.436, 2.953, 9.296], [2.816, 4.026, 9.925], [7.801, 3.281, 2.859], [4.569, 8.933, 6.223], [2.035, 9.449, 6.804], [10.219, 7.467, 8.882], [2.257, 7.421, 10.731], [2.999, 8.766, 2.149], [5.519, 2.452, 3.844], [5.329, 0.064, 2.755], [4.077, 4.72, 7.581], [4.346, 1.992, 0.379], [7.573, 9.828, 8.997], [11.086, 9.271, 5.379], [9.609, 3.648, 9.262], [2.971, 1.0, 9.302], [0.324, 5.484, 10.362], [7.973, 8.174, 1.882], [2.462, 6.18, 2.12], [7.719, 7.633, 10.575], [0.126, 4.002, 7.179], [6.589, 5.072, 9.913], [5.441, 5.805, 2.419], [8.598, 5.685, 8.301], [9.409, 5.958, 2.354], [6.842, 9.717, 5.005], [2.884, 10.501, 4.663], [2.258, 4.961, 5.563], [6.901, 10.097, 0.693], [4.073, 6.94, 8.808], [7.778, 0.412, 6.47], [4.124, 5.679, 0.105]], "Si": [[3.615, 7.974, 9.998], [5.5, 1.857, 10.484], [3.124, 9.191, 5.592], [7.953, 8.84, 0.391]], "Sr": [[10.294, 1.657, 7.878], [5.81, 10.86, 7.511], [4.043, 10.571, 0.668], [7.738, 2.366, 5.211], [11.228, 8.244, 10.854], [2.772, 2.75, 7.32], [10.136, 11.048, 1.911], [7.361, 5.687, 0.94], [4.082, 4.507, 3.838]], "Zr": [[1.587, 7.749, 3.084], [9.616, 7.594, 3.381]]}}, "structure_relaxed_by_dft": {"cubic_cell_side_angstrom": 11.216, "positions_angstrom": {"Hf": [[2.067, 5.325, 0.122], [6.546, 1.827, 2.225], [2.383, 2.147, 10.739], [4.323, 7.169, 1.672], [10.658, 5.37, 8.533], [0.741, 11.016, 5.271], [9.619, 3.986, 2.722], [0.024, 8.283, 7.239], [1.217, 2.161, 2.59], [7.608, 3.725, 8.813], [1.99, 10.719, 8.425], [6.038, 7.769, 5.14], [10.439, 2.821, 11.071], [8.308, 5.704, 6.222], [8.8, 10.261, 5.625], [7.844, 0.183, 10.234], [6.917, 9.843, 2.948], [4.174, 0.952, 4.319], [3.227, 6.273, 6.748], [8.184, 7.93, 8.556], [0.216, 4.956, 5.334], [4.668, 4.984, 9.487]], "O": [[0.656, 2.094, 9.742], [0.661, 0.442, 3.436], [1.937, 0.933, 1.065], [9.541, 1.076, 10.883], [8.94, 9.601, 3.655], [7.862, 1.677, 8.861], [4.396, 1.159, 6.206], [5.695, 0.351, 9.974], [1.315, 0.783, 6.961], [0.316, 9.774, 8.766], [10.479, 2.232, 1.902], [7.325, 4.008, 6.862], [11.142, 8.451, 2.177], [2.57, 7.793, 4.949], [6.913, 1.992, 0.202], [9.275, 4.158, 0.699], [10.16, 0.585, 5.576], [7.922, 6.99, 4.633], [7.839, 0.56, 2.917], [4.771, 6.275, 5.414], [9.231, 8.953, 7.078], [0.328, 3.762, 3.679], [1.373, 3.522, 0.904], [5.518, 8.344, 3.17], [9.237, 9.694, 11.185], [9.325, 4.418, 4.905], [0.106, 6.645, 4.144], [4.729, 8.211, 11.153], [7.014, 7.295, 7.009], [1.33, 6.75, 7.568], [10.243, 6.359, 6.503], [2.77, 2.259, 3.89], [3.234, 9.455, 9.436], [5.467, 2.972, 9.294], [2.842, 4.013, 9.926], [7.761, 3.29, 2.818], [4.559, 8.912, 6.247], [2.027, 9.45, 6.809], [10.205, 7.46, 8.881], [2.247, 7.37, 10.736], [2.998, 8.723, 2.15], [5.489, 2.448, 3.844], [5.301, 0.063, 2.745], [4.079, 4.712, 7.573], [4.375, 2.034, 0.396], [7.592, 9.829, 8.987], [11.076, 9.227, 5.346], [9.632, 3.639, 9.284], [3.06, 0.988, 9.251], [0.337, 5.465, 10.335], [7.967, 8.175, 1.879], [2.45, 6.117, 2.126], [7.712, 7.625, 10.562], [0.131, 3.989, 7.164], [6.603, 5.089, 9.906], [5.434, 5.778, 2.43], [8.599, 5.666, 8.295], [9.361, 5.943, 2.408], [6.815, 9.699, 5.002], [2.878, 10.471, 4.647], [2.246, 4.95, 5.581], [6.88, 10.101, 0.704], [4.052, 6.943, 8.794], [7.736, 0.42, 6.452], [4.118, 5.664, 0.108]], "Si": [[3.584, 7.965, 9.991], [5.536, 1.874, 10.482], [3.119, 9.172, 5.598], [7.924, 8.841, 0.388]], "Sr": [[10.272, 1.653, 7.871], [5.784, 10.903, 7.56], [4.06, 10.545, 0.658], [7.676, 2.37, 5.191], [0.008, 8.285, 10.833], [2.721, 2.778, 7.288], [10.081, 11.035, 1.916], [7.374, 5.661, 0.951], [4.08, 4.496, 3.876]], "Zr": [[1.575, 7.721, 3.09], [9.598, 7.596, 3.389]]}}, "run_times": ["melt and quench on the learned potential PET-MAD-S 1.6 (with VASP's single points, to correct its pressure), 6 runs (99 to 102 atoms): 9,502 to 14,158 s each on 4 vCPUs (AMD EPYC).", "r²SCAN+rVV10 relaxation in VASP, 6 runs (99 to 102 atoms): 483 to 1,127 s each on 16 vCPUs (AMD EPYC, Intel Xeon).", "r²SCAN response to a field in VASP, 4 runs (99 to 102 atoms): 1,187 to 2,772 s each on 16 vCPUs (AMD EPYC, Intel Xeon).", "r²SCAN+rVV10 force constants in VASP, 4 runs (99 to 102 atoms): 537 to 1,228 s each on 16 vCPUs (AMD EPYC, Intel Xeon).", "r²SCAN+rVV10 elastic constants in VASP, 6 runs (99 to 102 atoms): 1,056 to 2,121 s each on 16 vCPUs (AMD EPYC, Intel Xeon).", "HSE06 levels in VASP, 4 runs (99 to 102 atoms): 296 to 408 s each on 16 vCPUs (AMD EPYC, Intel Xeon).", "r²SCAN optical spectrum in VASP, 4 runs (99 to 102 atoms): 547 to 821 s each on 16 vCPUs (AMD EPYC, Intel Xeon)."]}